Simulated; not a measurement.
{"formula": "Ca6Bi3As", "space_group": "P2_1/c", "property": "electric field gradients and quadrupole couplings", "method": {"name": "r²SCAN+rVV10", "program": "dft", "known_error": "In our tests on 74 crystals, 83 quadrupole couplings of various elements lay typically 10% from the measured ones, and within 25% four times in five, though small ones can be far off."}, "notes": ["The gradients are for atoms at rest. Vzz is the tensor's principal value of largest size. A coupling is the size of eQVzz/h, for the isotope's tabulated quadrupole moment Q (Stone, IAEA, INDC(NDS)-0833, 2021, and for Bi arXiv:2503.19488). A site's number counts its element's sites in the structure's order. The gradients are calculated with harder PAW data than usual, which can change the gradients at elements other than Bi by about a tenth.", "Spin–orbit coupling is left out, which can move the gradients at and beside Bi. In our tests it moved some heavy elements' by next to nothing, and Bi's in Bi₂Se₃ by over half.", "The remaining notes are on the crystal's structure and ground state.", "The ground state's two gaps alone don't show whether spin–orbit coupling has inverted the bands.", "Without spin–orbit coupling, the gap in r²SCAN+rVV10 of a compound of Pb, Bi or Po can be far wider than the real one, as it is in PbTe and Bi₂Te₃.", "With spin–orbit coupling a gap in r²SCAN+rVV10 is usually too narrow, unless the bands are inverted, so it needn't be nearer the real one than the gap without."], "caution": "Some of these results are doubtful; see the notes after them.", "structure": {"cell": {"a": 7.702, "b": 8.219, "c": 13.266, "beta": 124.88}, "sites": [["Ca", "4e", 0.1333, 0.1802, 0.4385], ["Ca", "4e", 0.2488, 0.7022, 0.4267], ["Ca", "4e", 0.4003, 0.07, 0.2593], ["Bi", "2a", 0, 0, 0], ["Bi", "4e", 0.2228, 0.0755, 0.7468], ["As", "2d", 0.5, 0, 0.5]], "relaxed_in": "r²SCAN+rVV10", "starting_structure": "a calculated one from the Alexandria database"}, "values": {"sites": {"Ca1": {"Vzz_1e21_V_per_m2": -3.58, "asymmetry": 0.53, "isotope": "43Ca", "quadrupole_coupling_size_MHz": 3.53, "highest_NQR_line_MHz": 0.734}, "Ca2": {"Vzz_1e21_V_per_m2": -3.53, "asymmetry": 0.57, "isotope": "43Ca", "quadrupole_coupling_size_MHz": 3.48, "highest_NQR_line_MHz": 0.722}, "Ca3": {"Vzz_1e21_V_per_m2": 3.39, "asymmetry": 0.45, "isotope": "43Ca", "quadrupole_coupling_size_MHz": 3.35, "highest_NQR_line_MHz": 0.703}, "Bi1": {"Vzz_1e21_V_per_m2": 17.9, "asymmetry": 0.78, "Vzz_axis": "at 51° to its shortest bond (to Ca)", "isotope": "209Bi", "quadrupole_coupling_size_MHz": 183, "highest_NQR_line_MHz": 29.0}, "Bi2": {"Vzz_1e21_V_per_m2": -12.9, "asymmetry": 0.64, "Vzz_axis": "at 19° to its shortest bond (to Ca)", "isotope": "209Bi", "quadrupole_coupling_size_MHz": 132, "highest_NQR_line_MHz": 21.2}, "As": {"Vzz_1e21_V_per_m2": 3.83, "asymmetry": 1.0, "isotope": "75As", "quadrupole_coupling_size_MHz": 28.8, "highest_NQR_line_MHz": 16.6}}}, "ground_state": {"method": "r²SCAN+rVV10", "program": "dft", "energy_above_hull_meV_per_atom": 63, "magnetic_order": "none"}, "notes_on_the_results": {"notes": ["By Löwdin's projections, Bi1's p orbital along the axis of Vzz holds 1.44 electrons, and the two across it 1.45 each on average; Bi2's p orbital along the axis of Vzz holds 1.44 electrons, and the two across it 1.43 each on average. These counts move charge from anions to cations, so they compare only between sites with like neighbours, and to about 0.03 electron. In our tests an imbalance of under 0.2 electron followed the gradient poorly.", "Where the asymmetry is near 1, Vzz's sign and axis say little."]}, "run_times": {"this_property": ["r²SCAN+rVV10 single point with electric field gradients (20 atoms, 60 k-points, 800 eV cutoff): 42 s on 16 vCPUs (AMD EPYC).", "r²SCAN+rVV10 single point (20 atoms, 60 k-points): 26 s on 16 vCPUs (AMD EPYC).", "Together these used 18 vCPU-minutes."]}}